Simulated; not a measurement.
{"formula": "Pd5ZnP", "space_group": "P4/mmm", "property": "electron–phonon coupling and superconductivity", "method": {"name": "Harmonic phonons and their coupling to the electrons by linear response in r²SCAN, without spin–orbit coupling, and then the isotropic Eliashberg equations, with an assumed μ* of 0.13, the conventional value (arXiv:cond-mat/9604124), which we take at the phonons' root mean square energy", "program": "dft", "known_error": "In our tests on 39 superconductors it gave 0.3 to 5.5 times the measured transition temperature, and typically 1.3 times, on 20 its λ was typically 1.5 times the value inferred from experiment, and a few metals that hardly superconduct, or don't, got transitions of up to 12 K."}, "notes": ["The mesh of phonons stands for a supercell 12 Å wide. The electrons' smearing of 0.4 eV, with which the phonons were calculated, can hide a weak charge-density wave. For the sums over the Fermi surface, the phonons and their coupling were interpolated onto a much denser mesh.", "A transition temperature of zero means that none was found down to 0.1 K."], "caution": "Some of these results are doubtful; see the notes after them.", "structure": {"cell": {"a": 3.893, "c": 6.797}, "sites": [["Pd", "1a", 0, 0, 0], ["Pd", "4i", 0, 0.5, 0.2922], ["Zn", "1c", 0.5, 0.5, 0], ["P", "1b", 0, 0, 0.5]], "relaxed_in": "r²SCAN", "starting_structure": "a calculated one from the Materials Project"}, "values": {"electron_phonon_coupling_lambda": 0.22, "lambda_by_the_element_that_moves": {"Pd": 0.17, "Zn": 0.03, "P": 0.03}, "three_lowest_branches_share_of_lambda_percent": 39, "most_strongly_coupled_share_of_the_zone_that_gives_half_of_lambda_percent": 43, "superconducting_temperature_K": 0.0, "superconducting_temperature_at_other_mu_star_K": {"0.10": 0, "0.16": 0}, "superconducting_temperature_anisotropic_K": 0.0, "sommerfeld_coefficient_with_phonon_enhancement_mJ_per_K2_per_mol_of_formula_units": 5.7, "states_of_both_spins_at_fermi_level_per_eV_per_atom": 0.28, "plasma_energy_eV": 4.7, "root_mean_square_fermi_speed_1e6_m_per_s": 0.66, "coupling_weighted_logarithmic_mean_phonon_energy_meV": 13, "coupling_weighted_root_mean_square_phonon_energy_meV": 18, "lambda_times_mean_square_phonon_energy_meV2": 76, "phonon_energy_below_which_half_of_lambda_lies_meV": 13, "highest_phonon_energy_meV": 41}, "ground_state": {"method": "r²SCAN", "program": "dft", "energy_above_hull_meV_per_atom": 0, "magnetic_order": "none"}, "notes_on_the_results": {"notes": ["The density of states is averaged over much less than 0.1 eV, and a mean over that range differs from it.", "With an eighth of the points on the mesh for the Fermi surface, λ comes out 2% lower. The full mesh's density of states is within 3% of the converged one. The phonons' own mesh wasn't refined. At q = (0.5, 0, 0), q = (0.5, 0, 0.5), q = (0.5, 0.5, 0) and q = (0.5, 0.5, 0.5) in the reciprocal axes of the cell that is given, where a distortion would double the primitive cell, the phonons are merely interpolated, so an instability there could be missed."]}, "run_times": {"this_property": ["r²SCAN single point, 2 runs (7 atoms): 6 s (96 k-points) and 12 s (810 k-points) on 4 vCPUs (Intel Xeon Platinum 8488C).", "r²SCAN relaxation (7 atoms, 384 k-points, 4 steps): 7 s on 4 vCPUs (AMD EPYC).", "r²SCAN DFPT electron–phonon coupling with its ground state, Boltzmann resistivity and Eliashberg equations (7 atoms, 486 k-points, 18-point q-mesh, 9,216-point fine k- and q-mesh): 79 min on 60 vCPUs (Intel Xeon).", "Together these used 79 vCPU-hours."]}}